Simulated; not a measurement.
{"formula": "Li3Co9O16", "space_group": "P1", "property": "orbital make-up of the electronic states", "method": {"name": "r²SCAN+U (U = 2.3 eV on Co), with Löwdin's projections of the states", "program": "our DFT code", "known_error": "In our tests on eleven compounds of Cr to Ni, VASP's U, which acts on other orbitals than our DFT code's, gave the d states 1 to 9 points more of the valence edge, in one made the lowest empty state another band's, and moved the d states' centre up by up to 0.4 eV and the anion's p down by up to 0.6 in the five where those were compared, while another choice of orbitals often changes a share by 10 to 60% of itself."}, "notes": ["Our DFT code projects the states on free atoms' orbitals, made orthogonal by Löwdin's method, and our own script averages over energy, so counts and shares are approximate.", "A shell's centre is the mean energy of the middle 80% of its filled states, over all its element's atoms, and its marks are the means around their 10% and 90% points. Its count includes its share of the bonds, so a formally empty shell has one too.", "What a shell has below the lowest energy that is counted, as in the 2s bands of N, O and F, is left out, so its count can be short.", "Energies are from the valence-band top, and states are counted down to −12 eV. A shell may have gaps between its marks, so its centre is a mean and needn't be a level. Weight in a distant band can pull a mark far out, and the centre too.", "The U lowers the filled states of the shell that it acts on and raises the empty ones, so these figures depend on its size.", "The shares of the highest filled and the lowest empty state are means over any states that are degenerate with them. Those within 0.3 eV can differ, since a flatter band nearby can outweigh that state.", "The rest of the states lies in shells that aren't named, such as most elements' outer s, or in no orbital, as between the atoms. Most metals' empty p shells aren't projected on, so their neighbours' counts and shares take in part of that weight.", "The remaining notes are on the crystal's structure and ground state.", "The crystal's structure is within 0.1 Å of space group P2.", "In our tests on oxides, the gap in r²SCAN with a U missed measured ones by 0.5 eV on average, and was about as often too wide as too narrow.", "r²SCAN+U can choose the wrong magnetic order, or give one to a crystal that really has none.", "With a U, an order of the d orbitals can distort a crystal far more than it really does."], "caution": "The crystal's structure or ground state is in some doubt; see the notes after the results.", "structure": {"cell": {"a": 5.653, "b": 5.677, "c": 7.994, "alpha": 90.03, "beta": 90.04, "gamma": 90.55}, "sites": [["Li", "1a", 0, 0, 0], ["Li", "1a", 0.0043, 0.5001, 0.2586], ["Li", "1a", 0.5006, 0.4999, 0.5098], ["Co", "1a", 0.0023, 0.2537, 0.6315], ["Co", "1a", 0.0024, 0.7464, 0.6316], ["Co", "1a", 0.247, 0.501, 0.881], ["Co", "1a", 0.2487, 0.0011, 0.3793], ["Co", "1a", 0.5011, 0.7497, 0.1313], ["Co", "1a", 0.5024, 0.2511, 0.1311], ["Co", "1a", 0.5044, 0.9993, 0.7552], ["Co", "1a", 0.7533, 0.999, 0.3794], ["Co", "1a", 0.7564, 0.4992, 0.8811], ["O", "1a", 0.0004, 0.2777, 0.8677], ["O", "1a", 0.003, 0.7222, 0.8678], ["O", "1a", 0.0064, 0.7799, 0.3922], ["O", "1a", 0.0086, 0.2203, 0.3919], ["O", "1a", 0.2264, 0.5019, 0.6465], ["O", "1a", 0.2272, 0.0016, 0.6156], ["O", "1a", 0.2803, 0.0018, 0.14], ["O", "1a", 0.2845, 0.5019, 0.1229], ["O", "1a", 0.4931, 0.7766, 0.3646], ["O", "1a", 0.4976, 0.2737, 0.8986], ["O", "1a", 0.5002, 0.2232, 0.3652], ["O", "1a", 0.5067, 0.7256, 0.899], ["O", "1a", 0.7196, 0.9984, 0.1399], ["O", "1a", 0.721, 0.4986, 0.1237], ["O", "1a", 0.7783, 0.4983, 0.6455], ["O", "1a", 0.7786, 0.9983, 0.6149]], "relaxed_in": "r²SCAN+U (U = 2.3 eV on Co)", "starting_structure": "a guess, made by putting other elements into another crystal's structure, and relaxing or resizing it with learned potentials"}, "values": {"filled_shells": {"Co 3d": {"electrons_per_atom": 7.1, "centre_eV": -2.8, "lower_mark_eV": -6.0, "upper_mark_eV": -0.6}, "O 2p": {"electrons_per_atom": 5.0, "centre_eV": -3.66, "lower_mark_eV": -6.2, "upper_mark_eV": -1.0}}, "shares_within_0.3_eV_of_the_valence_band_top_percent": {"Co 3d": 59, "O 2p": 39, "the rest": 2}, "shares_within_0.3_eV_of_the_conduction_band_bottom_percent": {"Co 3d": 79, "O 2p": 19, "the rest": 2}, "shares_of_the_highest_filled_state_percent": {"Co 3d": 55, "O 2p": 43, "the rest": 1}, "shares_of_the_lowest_empty_state_percent": {"Co 3d": 62, "O 2p": 31, "the rest": 7}, "other_spins_edge_below_the_valence_band_top_eV": 0.07, "other_spins_edge_above_the_conduction_band_bottom_eV": 0.01, "top_and_bottom_have_opposite_spins": false}, "ground_state": {"method": "r²SCAN+U", "program": "our DFT code", "energy_above_hull_meV_per_atom": 18, "magnetic_order": "ferrimagnetic", "kind_of_order_is_decided_in_this_method": false}, "notes_on_the_results": {"notes": ["The remaining notes are on the crystal's structure and ground state.", "The crystal's relaxation began in space group P-4m2 with 28 atoms in the primitive cell, and didn't keep that symmetry.", "The magnetic order is undecided, since the lowest states are too close to rank with confidence.", "The gap depends on the order: in r²SCAN+U and on the same k-points, another state, with opposed spins and no net moment, has a gap that is 0.06 eV narrower.", "The electrons with a U may settle in several states, and this is the lowest that a search found in this cell."]}, "run_times": {"this_property": ["Our DFT code, r²SCAN+U single point with density of states (28 atoms, 100 k-points, 700-point k-mesh for the density of states, spin-polarised): 17 min on 16 vCPUs (Intel Xeon)."]}}